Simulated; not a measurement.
{"material": "amorphous Zr₀.₈Ba₀.₂O₁.₁N₀.₄₇ on GaN", "family": "amorphous insulators on GaN and silicon carbide", "design": {"channel": "GaN", "host": "Zr", "guest": "Ba", "share": 0.2, "nitrogen": 0.3}, "what": "one cell of amorphous Zr₀.₈Ba₀.₂O₁.₁N₀.₄₇", "formula": "Ba8Zr31N18O43", "method": "Quenched from the melt with the learned potential PET-MAD, which also gave the vibrations, and relaxed with its cell in r²SCAN (our DFT code). The gap with vibrations is from one snapshot, so its difference from the gap at rest is noisy. A gap is at Γ. It passes over one filled level for every 20 anions, and up to as many empty ones that are spread over fewer than ten atoms. The optical permittivity is from r²SCAN in VASP.", "check_against_measurements": {"summary": "Barriers for holes were compared with 18 photoemission values from three groups, mostly of simple oxides on GaN. A change of insulator within one group's values was 0.63 eV off, against 1.03 eV for predicting no change, but among the metal oxides alone it was hardly better than predicting no change. Barriers for electrons failed the same check (1.6 eV off, no better than no change), and oxynitrides, the interface's own dipole and the other properties are unchecked.", "properties": {"barrier for holes": {"bar": "missed, with an error in a change of 0.63 eV, where 0.5 was allowed and predicting no change gives 1.03", "least_change_taken_as_resolved": "0.65 eV"}}, "failed": {"barrier for electrons": "an error in a change of 1.63 eV, against a bar of 0.50 and 1.60 for predicting no change"}}, "known_limit": "Against 12 measured cases on GaN and SiC, ten of this method's conduction edges were within about 0.8 eV, as often high as low. MgO's was about 3 eV too low, and that of an oxide of Al and Ti 1.5 eV too high. So a change in the barrier for electrons between insulators was no better than predicting none.", "caveats": ["By our own rule, a cell is partly crystallised if its cations' strongest Bragg peak is over half a perfect crystal's. Glassy ones have 0.15 to 0.4 of it, and some lie between.", "The hybrid's gaps of these glasses can miss those of real films by about 2 eV either way. Silica's is 9.9 eV against a measured 8.9 (Afanas'ev and Stesmans, 2000), and MgO's barriers on GaN are 2.3 eV for holes and 0.1 for electrons, against a measured 1.2 and 2.8 (Supardan and colleagues, 2019)."], "quench_ps": 13.8, "partly_crystallised": false, "density_g_cm3": 4.834, "optical_permittivity_zz": 4.325, "gap_ev": {"r2scan": 3.127, "hse06": 3.926, "dielectric_dependent_pbe0": 4.522, "dielectric_dependent_pbe0_with_vibrations": 4.499}, "cations": {"Ba": {"anions_around": 5.875, "median_bond_angstrom": 2.714}, "Zr": {"anions_around": 5.581, "median_bond_angstrom": 2.127}}, "largest_force_left_ev_angstrom": 0.034, "structure_from_learned_potential": {"lattice_angstrom": [[11.837, 0.0, 0.0], [0.0, 11.837, 0.0], [0.0, 0.0, 11.837]], "sites_fractional": [["O", 0.7776, 0.1772, 0.2013], ["Zr", 0.3454, 0.2563, 0.5549], ["Zr", 0.5329, 0.6246, 0.8024], ["O", 0.7665, 0.2386, 0.4606], ["Ba", 0.1527, 0.2122, 0.8934], ["N", 0.5827, 0.3306, 0.2973], ["Zr", 0.5911, 0.2015, 0.4127], ["Ba", 0.8272, 0.4025, 0.873], ["O", 0.4499, 0.5717, 0.4252], ["Zr", 0.0658, 0.391, 0.6471], ["Zr", 0.1105, 0.1872, 0.4635], ["O", 0.4718, 0.2584, 0.059], ["O", 0.4228, 0.9081, 0.0597], ["N", 0.728, 0.5189, 0.4605], ["N", 0.778, 0.0055, 0.5491], ["Zr", 0.0638, 0.7504, 0.1621], ["O", 0.6213, 0.0451, 0.3467], ["O", 0.7157, 0.4015, 0.0892], ["Zr", 0.7174, 0.8787, 0.4488], ["O", 0.5546, 0.6939, 0.977], ["O", 0.4077, 0.5208, 0.7543], ["Zr", 0.623, 0.5512, 0.0572], ["O", 0.7012, 0.8648, 0.9176], ["O", 0.9577, 0.3848, 0.0733], ["O", 0.9486, 0.572, 0.4739], ["N", 0.5502, 0.0117, 0.831], ["O", 0.3538, 0.23, 0.7338], ["O", 0.7148, 0.8347, 0.1652], ["N", 0.5683, 0.8915, 0.5507], ["Zr", 0.7145, 0.0019, 0.1948], ["Zr", 0.2154, 0.8534, 0.4272], ["Zr", 0.4886, 0.7448, 0.4665], ["O", 0.6301, 0.7312, 0.374], ["O", 0.8946, 0.3948, 0.2911], ["O", 0.0322, 0.1405, 0.0895], ["O", 0.0737, 0.8246, 0.5241], ["Zr", 0.9943, 0.9765, 0.014], ["O", 0.9607, 0.6517, 0.705], ["Zr", 0.7971, 0.7766, 0.0291], ["O", 0.5832, 0.4878, 0.9054], ["O", 0.5021, 0.5417, 0.1828], ["O", 0.827, 0.0063, 0.0451], ["O", 0.6977, 0.2308, 0.941], ["Zr", 0.5901, 0.5025, 0.3355], ["Ba", 0.371, 0.7285, 0.1758], ["O", 0.1764, 0.7461, 0.7447], ["Zr", 0.44, 0.0022, 0.4843], ["Zr", 0.8627, 0.511, 0.1479], ["Ba", 0.5353, 0.3285, 0.7757], ["O", 0.7183, 0.5684, 0.2363], ["Zr", 0.1013, 0.6781, 0.6026], ["Zr", 0.1439, 0.0754, 0.2219], ["O", 0.1868, 0.0303, 0.3899], ["Zr", 0.817, 0.6487, 0.3696], ["N", 0.811, 0.7503, 0.516], ["N", 0.7931, 0.6037, 0.0134], ["Zr", 0.4009, 0.0702, 0.7531], ["Zr", 0.5269, 0.8652, 0.9377], ["N", 0.5309, 0.1326, 0.6123], ["N", 0.1797, 0.5126, 0.5972], ["N", 0.4216, 0.1695, 0.4214], ["N", 0.9679, 0.802, 0.0147], ["Zr", 0.6323, 0.2527, 0.1081], ["Zr", 0.7055, 0.0601, 0.9237], ["O", 0.1042, 0.9279, 0.1482], ["O", 0.9936, 0.0905, 0.5403], ["Ba", 0.9515, 0.9355, 0.6859], ["O", 0.0433, 0.026, 0.8687], ["Zr", 0.8646, 0.0946, 0.4337], ["Ba", 0.0809, 0.6138, 0.8959], ["Zr", 0.3579, 0.546, 0.5877], ["Ba", 0.362, 0.3251, 0.2433], ["Zr", 0.4104, 0.0874, 0.0553], ["Zr", 0.8465, 0.3908, 0.4651], ["N", 0.2785, 0.7168, 0.538], ["N", 0.5985, 0.0683, 0.0831], ["N", 0.0168, 0.1765, 0.3141], ["O", 0.7771, 0.0609, 0.7741], ["Zr", 0.3264, 0.8007, 0.6845], ["O", 0.3269, 0.0777, 0.9077], ["N", 0.944, 0.6424, 0.2342], ["Zr", 0.93, 0.2498, 0.1844], ["N", 0.2849, 0.136, 0.1574], ["N", 0.392, 0.8634, 0.3844], ["O", 0.2361, 0.3041, 0.4221], ["O", 0.6833, 0.6042, 0.7264], ["Ba", 0.1047, 0.4996, 0.3535], ["O", 0.8326, 0.9617, 0.3289], ["O", 0.1733, 0.6559, 0.0869], ["O", 0.1633, 0.2478, 0.627], ["O", 0.4369, 0.3908, 0.5639], ["Zr", 0.817, 0.6072, 0.6188], ["O", 0.4682, 0.6843, 0.6351], ["O", 0.0115, 0.3352, 0.4869], ["Zr", 0.6458, 0.0169, 0.6632], ["O", 0.876, 0.4293, 0.6393], ["O", 0.0476, 0.3944, 0.8131], ["N", 0.328, 0.967, 0.6269], ["O", 0.4338, 0.7819, 0.8219], ["O", 0.1764, 0.7556, 0.3001]]}, "structure_after_r2scan": {"lattice_angstrom": [[11.75, 0.251, 0.321], [0.251, 12.053, 0.113], [0.321, 0.113, 11.82]], "sites_fractional": [["O", 0.7798, 0.1782, 0.1963], ["Zr", 0.3245, 0.2863, 0.5469], ["Zr", 0.5374, 0.6175, 0.7976], ["O", 0.7547, 0.2378, 0.4686], ["Ba", 0.1428, 0.2124, 0.8741], ["N", 0.5737, 0.3194, 0.2902], ["Zr", 0.5804, 0.2081, 0.4245], ["Ba", 0.8146, 0.3994, 0.8646], ["O", 0.4513, 0.5918, 0.4129], ["Zr", 0.0555, 0.4078, 0.6387], ["Zr", 0.1044, 0.1934, 0.459], ["O", 0.4725, 0.2633, 0.0571], ["O", 0.4204, 0.9123, 0.0544], ["N", 0.7048, 0.5098, 0.4513], ["N", 0.7908, 0.9905, 0.5513], ["Zr", 0.0617, 0.7488, 0.1684], ["O", 0.6193, 0.0562, 0.3616], ["O", 0.7215, 0.3963, 0.0825], ["Zr", 0.7335, 0.8749, 0.4447], ["O", 0.5465, 0.6873, 0.9842], ["O", 0.4211, 0.5116, 0.7449], ["Zr", 0.622, 0.5494, 0.0573], ["O", 0.7009, 0.8618, 0.9393], ["O", 0.9713, 0.3865, 0.0742], ["O", 0.9232, 0.5501, 0.4602], ["N", 0.5498, 0.0058, 0.837], ["O", 0.3465, 0.2374, 0.7112], ["O", 0.7286, 0.8435, 0.1819], ["N", 0.5777, 0.8866, 0.5498], ["Zr", 0.7196, 0.0088, 0.199], ["Zr", 0.218, 0.8567, 0.4267], ["Zr", 0.4982, 0.7522, 0.4653], ["O", 0.6425, 0.7429, 0.3682], ["O", 0.8813, 0.3911, 0.2881], ["O", 0.0321, 0.1357, 0.0876], ["O", 0.08, 0.8219, 0.5335], ["Zr", 0.9981, 0.9753, 0.0162], ["O", 0.9771, 0.6268, 0.6958], ["Zr", 0.8041, 0.7721, 0.0443], ["O", 0.5902, 0.4861, 0.9037], ["O", 0.4918, 0.531, 0.1783], ["O", 0.828, 0.009, 0.0432], ["O", 0.6925, 0.2239, 0.9367], ["Zr", 0.5764, 0.4882, 0.3328], ["Ba", 0.3721, 0.7257, 0.1758], ["O", 0.186, 0.7431, 0.7555], ["Zr", 0.4481, 0.0045, 0.4879], ["Zr", 0.8617, 0.5072, 0.1423], ["Ba", 0.493, 0.3187, 0.8404], ["O", 0.7029, 0.5615, 0.2286], ["Zr", 0.1274, 0.6818, 0.6133], ["Zr", 0.1398, 0.07, 0.2211], ["O", 0.1754, 0.0251, 0.3897], ["Zr", 0.7964, 0.6369, 0.3641], ["N", 0.8173, 0.7395, 0.5055], ["N", 0.7953, 0.6042, 0.011], ["Zr", 0.4105, 0.0818, 0.7442], ["Zr", 0.5285, 0.8574, 0.9348], ["N", 0.5446, 0.1166, 0.6171], ["N", 0.1941, 0.5113, 0.5867], ["N", 0.4084, 0.1729, 0.4436], ["N", 0.9739, 0.8007, 0.0178], ["Zr", 0.6328, 0.2535, 0.1134], ["Zr", 0.7017, 0.0555, 0.9268], ["O", 0.1022, 0.9241, 0.1495], ["O", 0.9859, 0.1072, 0.5458], ["Ba", 0.9679, 0.948, 0.6883], ["O", 0.0554, 0.0218, 0.8694], ["Zr", 0.8602, 0.0975, 0.4397], ["Ba", 0.0727, 0.6073, 0.9065], ["Zr", 0.3732, 0.5498, 0.5793], ["Ba", 0.3541, 0.3229, 0.2354], ["Zr", 0.4152, 0.0899, 0.0557], ["Zr", 0.8331, 0.3892, 0.4662], ["N", 0.2929, 0.7246, 0.5443], ["N", 0.5974, 0.0745, 0.0969], ["N", 0.013, 0.1782, 0.3135], ["O", 0.7826, 0.0401, 0.7789], ["Zr", 0.3375, 0.8039, 0.6908], ["O", 0.3455, 0.1256, 0.9069], ["N", 0.9318, 0.6404, 0.2248], ["Zr", 0.9292, 0.2522, 0.1823], ["N", 0.2859, 0.1319, 0.1654], ["N", 0.3973, 0.8742, 0.3907], ["O", 0.2207, 0.3132, 0.4085], ["O", 0.6948, 0.6154, 0.7304], ["Ba", 0.0955, 0.4958, 0.3446], ["O", 0.8399, 0.9734, 0.3282], ["O", 0.1735, 0.6498, 0.0949], ["O", 0.1492, 0.2606, 0.6216], ["O", 0.4426, 0.3993, 0.5208], ["Zr", 0.8299, 0.6076, 0.6172], ["O", 0.4799, 0.6809, 0.6316], ["O", 0.0038, 0.3409, 0.4828], ["Zr", 0.6544, 0.9984, 0.6678], ["O", 0.8634, 0.4297, 0.6388], ["O", 0.0402, 0.398, 0.8043], ["N", 0.3381, 0.9689, 0.6414], ["O", 0.443, 0.7737, 0.8205], ["O", 0.1765, 0.7604, 0.3039]]}, "run_times": ["r²SCAN and HSE06 on the channel's crystal in our DFT code (4 atoms): 11 s on 16 vCPUs (Intel Xeon).", "melt, quench and vibrations of the glass with PET-MAD, 6 runs (100 atoms): 878 to 2,036 s each on 4 vCPUs (AMD EPYC, Intel Xeon).", "r²SCAN relaxation of the glass in our DFT code, 6 runs (100 atoms): 251 to 513 s each on 16 vCPUs (AMD EPYC, Intel Xeon).", "levels of the glass in our DFT code, once with HSE06 and twice with dielectric-dependent PBE0, 6 runs (100 atoms): 338 to 525 s each on 16 vCPUs (AMD EPYC, Intel Xeon).", "melt and quench of the insulator on the channel with PET-MAD, 10 runs (281 atoms): 863 to 5,090 s each on 16 vCPUs (AMD EPYC, Intel Xeon).", "r²SCAN relaxation of the stack in our DFT code, 10 runs (371 atoms): 368 to 1,240 s each on 16 vCPUs (AMD EPYC, Intel Xeon)."]}